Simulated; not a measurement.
{"formula": "Zr2As", "space_group": "Pnma", "property": "optical response and colour of a metal", "method": {"name": "r²SCAN", "program": "dft", "known_error": "In our tests on 21 metals, its reflectance near 633 nm missed the measured one by 4 percentage points in the median, but by 19 to 28 in copper, TiN and AuAl₂, and in an earlier test by 38 in VN."}, "notes": ["The spectrum is that of independent particles, without local fields or spin–orbit coupling. The free electrons' damping isn't calculated, but taken as 0.1 eV. The transitions between bands are smeared by 0.1 eV, and their lifetimes, which would smooth peaks and dips, are left out.", "A reflectance is a flat surface's at normal incidence, and the colour is that of its mirror reflection in daylight. They and ε are means over polarisations. The film is free-standing and has that mean ε, and the sunlight is AM1.5G. The sphere is far smaller than the wavelength, and a value for a range is a mean over photon energy.", "The lowest plasmon is taken as the first energy at which ε₁ rises through zero with an ε₂ under 2, or under 5 if that zero is sharp. The strongest peak of energy loss can lie far higher. Over 8 eV ε₁ often grazes zero, so the plasmon can be many eV wide, and another zero could have counted. Its energy hasn't been tested against measurement."], "caution": "The crystal's structure or ground state is in some doubt; see the notes after the results.", "structure": {"cell": {"a": 7.163, "b": 3.751, "c": 8.902}, "sites": [["Zr", "4c", 0.0382, 0.25, 0.1679], ["Zr", "4c", 0.1397, 0.25, 0.5606], ["As", "4c", 0.2535, 0.25, 0.8571]], "relaxed_in": "r²SCAN", "starting_structure": "a calculated one from the Alexandria database"}, "values": {"unscreened_plasma_energy_of_free_electrons_eV": 2.62, "least_unscreened_plasma_energy_over_polarisations_eV": 2.28, "polarisation_of_plasmon_and_onset": "along b", "lowest_plasmon_eV": 18.3, "interband_onset_eV": null, "reflectance_percent": {"450 nm": 45, "550 nm": 48, "633 nm": 52, "650 nm": 52}, "permittivity_at_633_nm": {"ε1": 1.6, "ε2": 19}, "interband_ε2": {"0.5 eV": 47, "0.75 eV": 46, "1 eV": 36, "1.25 eV": 29, "1.5 eV": 27, "2 eV": 19, "3 eV": 13, "5 eV": 9.7}, "colour_CIELAB": {"L*": 75, "a*": 2, "b*": 4, "C*": 4}, "sunlight_absorbed_by_an_opaque_piece_percent": 46, "daylight_through_a_10_nm_film_percent": 27, "width_of_hyperbolic_range_eV": 0.0, "absorption_of_a_small_sphere_in_water_um2_per_um3": {"400 to 700 nm": 15, "700 to 1350 nm": 4.9}, "mean_interband_ε2_from_800_to_2500_nm": 36}, "ground_state": {"method": "r²SCAN", "program": "dft", "energy_above_hull_meV_per_atom": 11, "magnetic_order": "none"}, "notes_on_the_results": {"notes": ["The free electrons' plasma energy is 2.62 eV (2.3 along a, 3.1 along b and 2.4 along c). The plasmon is given for light polarised along b, where the crystal conducts best. That polarisation's ε₁ first rises through zero at 0.49 eV, but with an ε₂ of 43 that is too damped to count as a plasmon. The lowest zero that is sharp, or has little loss, is the plasmon at 18.30 eV.", "For light polarised along b, the ε₂ of the transitions between bands is already over 1 at 0.3 eV, the lowest energy that is looked at, so no onset is given. A clear window, in which it stays under 1 just above the plasmon, is looked for only where the plasmon lies under 5 eV.", "The absorption of a small sphere of it in water has no strong, clear peak between 0.5 and 5 eV, but rises to 51 μm² per μm³ by 5 eV. The sphere's plasmon needs ε₁ near −3.5 and a small ε₂.", "From 4.58 eV to 5.90 eV, ε₁ is negative for one polarisation and positive for another, and that is the widest of several such stretches. But to count as hyperbolic it has to be larger in size than ε₂ in both, and no such range is 0.05 eV wide. Within that stretch it comes nearest at 5.72 eV, where ε is −0.77 + 8.0i along a, −1.3 + 8.5i along b and 1.4 + 8.9i along c.", "The remaining notes are on the crystal's structure and ground state.", "Another structure of this formula, one built by analogy with a form of Hf₂As, in space group Pnnm, lies 9 meV per atom below the crystal."]}, "run_times": {"this_property": ["r²SCAN single point with independent-particle optics (12 atoms, 240 k-points, 120-point k-mesh for the optics, 189 bands, k·p interpolation between the k-points): 2.4 min on 4 vCPUs (AMD EPYC)."]}}